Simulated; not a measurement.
{"formula": "TbNi(SO4)(OH)3", "space_group": "Pnma", "property": "infrared spectrum", "method": {"name": "r²SCAN+U (U = 2.4 eV on Ni), from the harmonic vibrations at Γ and the Born charges, with those charges from Berry phases, and with the electronic permittivity in HSE06", "program": "our DFT code", "known_error": "In our tests of r²SCAN on 200 measured infrared and Raman lines of 41 crystals, half of the frequencies were within 1.6% and nine in ten within 7%, soft ones worst, but no intensity was compared with a measurement; none of those tests used our PAW files with 4f in the core or was on a magnet."}, "notes": ["In our tests HSE06's electronic permittivity was 5% below the measured one in MnO, and 7 to 25% below PBEsol+U's in four oxides.", "By symmetry, the optical modes are 21Ag + 15B1g + 21B2g + 15B3g, seen in Raman spectra alone; 23B1u + 17B2u + 23B3u, seen in infrared spectra alone; and 18Au, seen in neither.", "Only a few kinds of bond are examined in naming a mode's motion, so it may also stretch others.", "The lines are at their harmonic, transverse frequencies. Stability away from Γ wasn't calculated. Intensities are areas, averaged over directions and for a mole of the formula as it's written. A relative one has the largest as 100, and is null where symmetry forbids the line. Brackets give the direction of the field that is absorbed. Only the main shares of the kinetic energy are given.", "Harmonic stretches of bonds to H lie several per cent above the real ones.", "The remaining notes are on the crystal's structure and ground state.", "Tb is calculated as trivalent, with its 4f electrons held in the core, so their moment and levels are left out. Its PAW file is pslibrary's, regenerated with an added f projector that was set by agreement with VASP.", "Tb's filled 4f level can really lie above the anions' bands, and narrow the gap greatly.", "In our tests on oxides of divalent Mn or Ni, the gap in r²SCAN with a U was mostly too narrow, by up to 1.8 eV.", "r²SCAN+U can choose the wrong magnetic order, or give one to a crystal that really has none."], "caution": "Some of these results are doubtful; see the notes after them.", "structure": {"cell": {"a": 6.993, "b": 7.228, "c": 10.315}, "sites": [["Tb", "4c", 0.2403, 0.25, 0.1967], ["Ni", "4a", 0, 0, 0], ["H", "4c", 0.2291, 0.25, 0.925], ["H", "8d", 0.0227, 0.0498, 0.7629], ["S", "4c", 0.1205, 0.25, 0.5541], ["O", "4c", 0.0525, 0.25, 0.4171], ["O", "4c", 0.1264, 0.25, 0.9886], ["O", "4c", 0.4607, 0.25, 0.8535], ["O", "8d", 0.0461, 0.5657, 0.8085], ["O", "8d", 0.237, 0.0815, 0.576]], "relaxed_in": "r²SCAN+U (U = 2.4 eV on Ni)", "starting_structure": "a measured one from the Crystallography Open Database"}, "values": {"infrared_active_lines": 63, "strongest_line_cm-1": 1094, "its_intensity_km_per_mol": 1001, "total_intensity_km_per_mol": 8652, "highest_polar_longitudinal_frequency_cm-1": 3643, "lines": [{"frequency_cm-1": 49, "symmetry": "Au", "relative_intensity": null, "raman_active": false, "kinetic_energy": "Tb 69%, O 20%"}, {"frequency_cm-1": 66, "symmetry": "B3g", "relative_intensity": null, "raman_active": true, "kinetic_energy": "Tb 90%"}, {"frequency_cm-1": 71, "symmetry": "B1g", "relative_intensity": null, "raman_active": true, "kinetic_energy": "Tb 89%"}, {"frequency_cm-1": 76, "symmetry": "Ag", "relative_intensity": null, "raman_active": true, "kinetic_energy": "Tb 90%"}, {"frequency_cm-1": 83, "symmetry": "B2u (∥ b)", "relative_intensity": 7, "raman_active": false, "kinetic_energy": "Tb 40%, O 32%, Ni 19%"}, {"frequency_cm-1": 84, "symmetry": "Au", "relative_intensity": null, "raman_active": false, "kinetic_energy": "O 42%, Ni 30%"}, {"frequency_cm-1": 89, "symmetry": "B3u (∥ a)", "relative_intensity": 1, "raman_active": false, "kinetic_energy": "Tb 73%"}, {"frequency_cm-1": 95, "symmetry": "B1u (∥ c)", "relative_intensity": 0, "raman_active": false, "kinetic_energy": "O 43%, Ni 31%, S 19%"}, {"frequency_cm-1": 107, "symmetry": "B1g", "relative_intensity": null, "raman_active": true, "kinetic_energy": "O 100%", "motion": "turns SO₄ groups"}, {"frequency_cm-1": 109, "symmetry": "B3g", "relative_intensity": null, "raman_active": true, "kinetic_energy": "O 97%", "motion": "turns SO₄ groups"}, {"frequency_cm-1": 114, "symmetry": "Ag", "relative_intensity": null, "raman_active": true, "kinetic_energy": "Tb 78%, O 19%"}, {"frequency_cm-1": 116, "symmetry": "B2g", "relative_intensity": null, "raman_active": true, "kinetic_energy": "Tb 85%"}, {"frequency_cm-1": 131, "symmetry": "B1g", "relative_intensity": null, "raman_active": true, "kinetic_energy": "O 70%, S 29%", "motion": "shifts SO₄ groups"}, {"frequency_cm-1": 136, "symmetry": "B2g", "relative_intensity": null, "raman_active": true, "kinetic_energy": "O 67%, S 24%", "motion": "shifts SO₄ groups"}, {"frequency_cm-1": 136, "symmetry": "B3u (∥ a)", "relative_intensity": 1, "raman_active": false, "kinetic_energy": "Tb 45%, Ni 25%, O 24%"}, {"frequency_cm-1": 138, "symmetry": "B1u (∥ c)", "relative_intensity": 6, "raman_active": false, "kinetic_energy": "Tb 53%, O 22%, Ni 21%"}, {"frequency_cm-1": 140, "symmetry": "Au", "relative_intensity": null, "raman_active": false, "kinetic_energy": "O 54%, Ni 29%"}, {"frequency_cm-1": 140, "symmetry": "B3g", "relative_intensity": null, "raman_active": true, "kinetic_energy": "O 70%, S 28%", "motion": "shifts SO₄ groups"}, {"frequency_cm-1": 145, "symmetry": "B2u (∥ b)", "relative_intensity": 4, "raman_active": false, "kinetic_energy": "O 58%, Ni 31%"}, {"frequency_cm-1": 151, "symmetry": "Ag", "relative_intensity": null, "raman_active": true, "kinetic_energy": "O 59%, S 26%", "motion": "shifts SO₄ groups"}, {"frequency_cm-1": 152, "symmetry": "B2u (∥ b)", "relative_intensity": 1, "raman_active": false, "kinetic_energy": "O 53%, Ni 47%"}, {"frequency_cm-1": 155, "symmetry": "Au", "relative_intensity": null, "raman_active": false, "kinetic_energy": "O 56%, Ni 40%"}, {"frequency_cm-1": 165, "symmetry": "B3u (∥ a)", "relative_intensity": 1, "raman_active": false, "kinetic_energy": "O 63%, S 24%", "motion": "shifts SO₄ groups"}, {"frequency_cm-1": 165, "symmetry": "B1u (∥ c)", "relative_intensity": 2, "raman_active": false, "kinetic_energy": "Tb 62%, O 22%"}, {"frequency_cm-1": 171, "symmetry": "B3u (∥ a)", "relative_intensity": 8, "raman_active": false, "kinetic_energy": "Ni 43%, O 30%, Tb 18%"}, {"frequency_cm-1": 174, "symmetry": "Au", "relative_intensity": null, "raman_active": false, "kinetic_energy": "O 56%, Ni 43%"}, {"frequency_cm-1": 175, "symmetry": "Ag", "relative_intensity": null, "raman_active": true, "kinetic_energy": "O 77%, S 22%", "motion": "shifts SO₄ groups"}, {"frequency_cm-1": 181, "symmetry": "B2u (∥ b)", "relative_intensity": 0, "raman_active": false, "kinetic_energy": "O 64%, Ni 33%", "motion": "turns SO₄ groups"}, {"frequency_cm-1": 183, "symmetry": "B2g", "relative_intensity": null, "raman_active": true, "kinetic_energy": "O 54%, Tb 29%, S 17%"}, {"frequency_cm-1": 183, "symmetry": "B1u (∥ c)", "relative_intensity": 4, "raman_active": false, "kinetic_energy": "O 71%"}, {"frequency_cm-1": 184, "symmetry": "B3u (∥ a)", "relative_intensity": 2, "raman_active": false, "kinetic_energy": "O 73%, Ni 22%", "motion": "turns SO₄ groups"}, {"frequency_cm-1": 185, "symmetry": "B2g", "relative_intensity": null, "raman_active": true, "kinetic_energy": "Tb 64%, O 28%"}, {"frequency_cm-1": 196, "symmetry": "Au", "relative_intensity": null, "raman_active": false, "kinetic_energy": "Ni 63%, O 32%"}, {"frequency_cm-1": 197, "symmetry": "B1u (∥ c)", "relative_intensity": 4, "raman_active": false, "kinetic_energy": "O 47%, Ni 42%"}, {"frequency_cm-1": 198, "symmetry": "B2u (∥ b)", "relative_intensity": 3, "raman_active": false, "kinetic_energy": "Ni 62%, O 31%"}, {"frequency_cm-1": 217, "symmetry": "B2g", "relative_intensity": null, "raman_active": true, "kinetic_energy": "O 90%", "motion": "turns SO₄ groups"}, {"frequency_cm-1": 219, "symmetry": "Ag", "relative_intensity": null, "raman_active": true, "kinetic_energy": "O 86%", "motion": "turns SO₄ groups"}, {"frequency_cm-1": 220, "symmetry": "B1g", "relative_intensity": null, "raman_active": true, "kinetic_energy": "O 98%", "motion": "turns SO₄ groups"}, {"frequency_cm-1": 225, "symmetry": "B3g", "relative_intensity": null, "raman_active": true, "kinetic_energy": "O 98%", "motion": "turns SO₄ groups"}, {"frequency_cm-1": 244, "symmetry": "B3u (∥ a)", "relative_intensity": 5, "raman_active": false, "kinetic_energy": "Ni 80%, O 17%"}, {"frequency_cm-1": 249, "symmetry": "B2u (∥ b)", "relative_intensity": 4, "raman_active": false, "kinetic_energy": "O 70%, Ni 27%"}, {"frequency_cm-1": 250, "symmetry": "Au", "relative_intensity": null, "raman_active": false, "kinetic_energy": "O 70%, Ni 27%"}, {"frequency_cm-1": 256, "symmetry": "B1u (∥ c)", "relative_intensity": 0, "raman_active": false, "kinetic_energy": "Ni 61%, O 25%"}, {"frequency_cm-1": 268, "symmetry": "B3g", "relative_intensity": null, "raman_active": true, "kinetic_energy": "O 91%", "motion": "shifts OH groups"}, {"frequency_cm-1": 271, "symmetry": "B1g", "relative_intensity": null, "raman_active": true, "kinetic_energy": "O 94%", "motion": "shifts OH groups"}, {"frequency_cm-1": 272, "symmetry": "B1u (∥ c)", "relative_intensity": 0, "raman_active": false, "kinetic_energy": "Ni 43%, O 41%"}, {"frequency_cm-1": 273, "symmetry": "B3u (∥ a)", "relative_intensity": 7, "raman_active": false, "kinetic_energy": "O 47%, Ni 41%"}, {"frequency_cm-1": 279, "symmetry": "Ag", "relative_intensity": null, "raman_active": true, "kinetic_energy": "O 89%", "motion": "shifts OH groups"}, {"frequency_cm-1": 291, "symmetry": "B2g", "relative_intensity": null, "raman_active": true, "kinetic_energy": "O 89%", "motion": "shifts OH groups"}, {"frequency_cm-1": 292, "symmetry": "B2u (∥ b)", "relative_intensity": 1, "raman_active": false, "kinetic_energy": "O 68%, Ni 28%", "motion": "shifts OH groups"}, {"frequency_cm-1": 297, "symmetry": "Au", "relative_intensity": null, "raman_active": false, "kinetic_energy": "O 77%, Ni 17%", "motion": "shifts OH groups"}, {"frequency_cm-1": 302, "symmetry": "B3u (∥ a)", "relative_intensity": 20, "raman_active": false, "kinetic_energy": "O 83%", "motion": "shifts OH groups"}, {"frequency_cm-1": 322, "symmetry": "B1u (∥ c)", "relative_intensity": 0, "raman_active": false, "kinetic_energy": "O 76%, Ni 16%", "motion": "shifts OH groups"}, {"frequency_cm-1": 327, "symmetry": "B3g", "relative_intensity": null, "raman_active": true, "kinetic_energy": "O 93%", "motion": "shifts OH groups"}, {"frequency_cm-1": 343, "symmetry": "Ag", "relative_intensity": null, "raman_active": true, "kinetic_energy": "O 92%", "motion": "shifts OH groups"}, {"frequency_cm-1": 347, "symmetry": "B1g", "relative_intensity": null, "raman_active": true, "kinetic_energy": "O 85%", "motion": "shifts OH groups"}, {"frequency_cm-1": 350, "symmetry": "Au", "relative_intensity": null, "raman_active": false, "kinetic_energy": "O 80%", "motion": "shifts OH groups"}, {"frequency_cm-1": 356, "symmetry": "Ag", "relative_intensity": null, "raman_active": true, "kinetic_energy": "O 90%", "motion": "shifts OH groups"}, {"frequency_cm-1": 362, "symmetry": "B2u (∥ b)", "relative_intensity": 10, "raman_active": false, "kinetic_energy": "O 80%", "motion": "shifts OH groups"}, {"frequency_cm-1": 365, "symmetry": "B2g", "relative_intensity": null, "raman_active": true, "kinetic_energy": "O 91%", "motion": "shifts OH groups"}, {"frequency_cm-1": 368, "symmetry": "B2g", "relative_intensity": null, "raman_active": true, "kinetic_energy": "O 92%", "motion": "shifts OH groups"}, {"frequency_cm-1": 390, "symmetry": "B1u (∥ c)", "relative_intensity": 14, "raman_active": false, "kinetic_energy": "O 80%", "motion": "shifts OH groups"}, {"frequency_cm-1": 394, "symmetry": "B3u (∥ a)", "relative_intensity": 7, "raman_active": false, "kinetic_energy": "O 78%, Ni 16%", "motion": "shifts OH groups"}, {"frequency_cm-1": 408, "symmetry": "B3g", "relative_intensity": null, "raman_active": true, "kinetic_energy": "O 93%", "motion": "shifts OH groups"}, {"frequency_cm-1": 414, "symmetry": "B1u (∥ c)", "relative_intensity": 4, "raman_active": false, "kinetic_energy": "O 85%", "motion": "shifts OH groups"}, {"frequency_cm-1": 415, "symmetry": "B1g", "relative_intensity": null, "raman_active": true, "kinetic_energy": "O 94%", "motion": "shifts OH groups"}, {"frequency_cm-1": 417, "symmetry": "B3u (∥ a)", "relative_intensity": 4, "raman_active": false, "kinetic_energy": "O 87%", "motion": "shifts OH groups"}, {"frequency_cm-1": 428, "symmetry": "B2g", "relative_intensity": null, "raman_active": true, "kinetic_energy": "O 94%"}, {"frequency_cm-1": 433, "symmetry": "Au", "relative_intensity": null, "raman_active": false, "kinetic_energy": "O 85%", "motion": "shifts OH groups"}, {"frequency_cm-1": 438, "symmetry": "B1u (∥ c)", "relative_intensity": 10, "raman_active": false, "kinetic_energy": "O 87%", "motion": "shifts OH groups"}, {"frequency_cm-1": 442, "symmetry": "B3u (∥ a)", "relative_intensity": 0, "raman_active": false, "kinetic_energy": "O 91%", "motion": "bends SO₄ groups"}, {"frequency_cm-1": 443, "symmetry": "Ag", "relative_intensity": null, "raman_active": true, "kinetic_energy": "O 98%", "motion": "bends SO₄ groups"}, {"frequency_cm-1": 449, "symmetry": "Ag", "relative_intensity": null, "raman_active": true, "kinetic_energy": "O 93%", "motion": "shifts OH groups"}, {"frequency_cm-1": 450, "symmetry": "B2u (∥ b)", "relative_intensity": 5, "raman_active": false, "kinetic_energy": "O 89%", "motion": "shifts OH groups"}, {"frequency_cm-1": 460, "symmetry": "B3g", "relative_intensity": null, "raman_active": true, "kinetic_energy": "O 99%", "motion": "bends SO₄ groups"}, {"frequency_cm-1": 461, "symmetry": "B1g", "relative_intensity": null, "raman_active": true, "kinetic_energy": "O 99%", "motion": "bends SO₄ groups"}, {"frequency_cm-1": 464, "symmetry": "B2g", "relative_intensity": null, "raman_active": true, "kinetic_energy": "O 95%"}, {"frequency_cm-1": 469, "symmetry": "B3u (∥ a)", "relative_intensity": 2, "raman_active": false, "kinetic_energy": "O 85%", "motion": "shifts OH groups"}, {"frequency_cm-1": 473, "symmetry": "Au", "relative_intensity": null, "raman_active": false, "kinetic_energy": "O 96%", "motion": "bends SO₄ groups"}, {"frequency_cm-1": 473, "symmetry": "B2u (∥ b)", "relative_intensity": 2, "raman_active": false, "kinetic_energy": "O 93%", "motion": "bends SO₄ groups"}, {"frequency_cm-1": 482, "symmetry": "Ag", "relative_intensity": null, "raman_active": true, "kinetic_energy": "O 94%", "motion": "shifts OH groups"}, {"frequency_cm-1": 483, "symmetry": "B1u (∥ c)", "relative_intensity": 6, "raman_active": false, "kinetic_energy": "O 84%", "motion": "bends SO₄ groups"}, {"frequency_cm-1": 488, "symmetry": "B3u (∥ a)", "relative_intensity": 1, "raman_active": false, "kinetic_energy": "O 84%", "motion": "shifts OH groups"}, {"frequency_cm-1": 493, "symmetry": "B1u (∥ c)", "relative_intensity": 6, "raman_active": false, "kinetic_energy": "O 93%", "motion": "shifts OH groups"}, {"frequency_cm-1": 498, "symmetry": "Au", "relative_intensity": null, "raman_active": false, "kinetic_energy": "O 77%, Ni 17%", "motion": "shifts OH groups"}, {"frequency_cm-1": 499, "symmetry": "B2u (∥ b)", "relative_intensity": 13, "raman_active": false, "kinetic_energy": "O 77%, Ni 17%", "motion": "shifts OH groups"}, {"frequency_cm-1": 503, "symmetry": "B2g", "relative_intensity": null, "raman_active": true, "kinetic_energy": "O 91%", "motion": "shifts OH groups"}, {"frequency_cm-1": 504, "symmetry": "B3g", "relative_intensity": null, "raman_active": true, "kinetic_energy": "O 94%", "motion": "shifts OH groups"}, {"frequency_cm-1": 511, "symmetry": "B1g", "relative_intensity": null, "raman_active": true, "kinetic_energy": "O 93%", "motion": "shifts OH groups"}, {"frequency_cm-1": 595, "symmetry": "B3u (∥ a)", "relative_intensity": 8, "raman_active": false, "kinetic_energy": "O 74%, S 23%", "motion": "bends SO₄ groups"}, {"frequency_cm-1": 595, "symmetry": "B1u (∥ c)", "relative_intensity": 0, "raman_active": false, "kinetic_energy": "O 73%, S 23%", "motion": "bends SO₄ groups"}, {"frequency_cm-1": 596, "symmetry": "Ag", "relative_intensity": null, "raman_active": true, "kinetic_energy": "O 74%, S 24%", "motion": "bends SO₄ groups"}, {"frequency_cm-1": 597, "symmetry": "B2g", "relative_intensity": null, "raman_active": true, "kinetic_energy": "O 72%, S 24%", "motion": "bends SO₄ groups"}, {"frequency_cm-1": 614, "symmetry": "Au", "relative_intensity": null, "raman_active": false, "kinetic_energy": "O 71%, S 26%", "motion": "bends SO₄ groups"}, {"frequency_cm-1": 617, "symmetry": "B2u (∥ b)", "relative_intensity": 7, "raman_active": false, "kinetic_energy": "O 72%, S 25%", "motion": "bends SO₄ groups"}, {"frequency_cm-1": 626, "symmetry": "B3g", "relative_intensity": null, "raman_active": true, "kinetic_energy": "O 74%, S 25%", "motion": "bends SO₄ groups"}, {"frequency_cm-1": 626, "symmetry": "B1g", "relative_intensity": null, "raman_active": true, "kinetic_energy": "O 75%, S 23%", "motion": "bends SO₄ groups"}, {"frequency_cm-1": 631, "symmetry": "Ag", "relative_intensity": null, "raman_active": true, "kinetic_energy": "O 79%, S 20%", "motion": "bends SO₄ groups"}, {"frequency_cm-1": 635, "symmetry": "B1u (∥ c)", "relative_intensity": 9, "raman_active": false, "kinetic_energy": "O 79%, S 19%", "motion": "bends SO₄ groups"}, {"frequency_cm-1": 636, "symmetry": "B2g", "relative_intensity": null, "raman_active": true, "kinetic_energy": "O 80%, S 19%", "motion": "bends SO₄ groups"}, {"frequency_cm-1": 641, "symmetry": "B3u (∥ a)", "relative_intensity": 5, "raman_active": false, "kinetic_energy": "O 81%, S 17%", "motion": "bends SO₄ groups"}, {"frequency_cm-1": 765, "symmetry": "B1g", "relative_intensity": null, "raman_active": true, "kinetic_energy": "H 94%", "motion": "turns OH groups"}, {"frequency_cm-1": 766, "symmetry": "B2u (∥ b)", "relative_intensity": 4, "raman_active": false, "kinetic_energy": "H 94%", "motion": "turns OH groups"}, {"frequency_cm-1": 770, "symmetry": "Ag", "relative_intensity": null, "raman_active": true, "kinetic_energy": "H 94%", "motion": "turns OH groups"}, {"frequency_cm-1": 773, "symmetry": "B3u (∥ a)", "relative_intensity": 42, "raman_active": false, "kinetic_energy": "H 94%", "motion": "turns OH groups"}, {"frequency_cm-1": 783, "symmetry": "B3g", "relative_intensity": null, "raman_active": true, "kinetic_energy": "H 93%", "motion": "turns OH groups"}, {"frequency_cm-1": 784, "symmetry": "B1u (∥ c)", "relative_intensity": 19, "raman_active": false, "kinetic_energy": "H 89%", "motion": "turns OH groups"}, {"frequency_cm-1": 787, "symmetry": "Au", "relative_intensity": null, "raman_active": false, "kinetic_energy": "H 93%", "motion": "turns OH groups"}, {"frequency_cm-1": 798, "symmetry": "B2g", "relative_intensity": null, "raman_active": true, "kinetic_energy": "H 88%", "motion": "turns OH groups"}, {"frequency_cm-1": 866, "symmetry": "B3u (∥ a)", "relative_intensity": 2, "raman_active": false, "kinetic_energy": "H 92%", "motion": "turns OH groups"}, {"frequency_cm-1": 870, "symmetry": "Ag", "relative_intensity": null, "raman_active": true, "kinetic_energy": "H 93%", "motion": "turns OH groups"}, {"frequency_cm-1": 904, "symmetry": "B1u (∥ c)", "relative_intensity": 4, "raman_active": false, "kinetic_energy": "H 93%", "motion": "turns OH groups"}, {"frequency_cm-1": 908, "symmetry": "B2g", "relative_intensity": null, "raman_active": true, "kinetic_energy": "H 92%", "motion": "turns OH groups"}, {"frequency_cm-1": 910, "symmetry": "B1g", "relative_intensity": null, "raman_active": true, "kinetic_energy": "H 92%", "motion": "turns OH groups"}, {"frequency_cm-1": 915, "symmetry": "B3g", "relative_intensity": null, "raman_active": true, "kinetic_energy": "H 87%", "motion": "turns OH groups"}, {"frequency_cm-1": 921, "symmetry": "B2u (∥ b)", "relative_intensity": 3, "raman_active": false, "kinetic_energy": "H 94%", "motion": "turns OH groups"}, {"frequency_cm-1": 921, "symmetry": "Au", "relative_intensity": null, "raman_active": false, "kinetic_energy": "H 85%", "motion": "turns OH groups"}, {"frequency_cm-1": 948, "symmetry": "Ag", "relative_intensity": null, "raman_active": true, "kinetic_energy": "H 90%", "motion": "turns OH groups"}, {"frequency_cm-1": 948, "symmetry": "B1u (∥ c)", "relative_intensity": 56, "raman_active": false, "kinetic_energy": "H 78%, O 17%", "motion": "turns OH groups"}, {"frequency_cm-1": 952, "symmetry": "B3u (∥ a)", "relative_intensity": 15, "raman_active": false, "kinetic_energy": "H 88%", "motion": "turns OH groups"}, {"frequency_cm-1": 958, "symmetry": "B1g", "relative_intensity": null, "raman_active": true, "kinetic_energy": "H 91%", "motion": "turns OH groups"}, {"frequency_cm-1": 961, "symmetry": "B3g", "relative_intensity": null, "raman_active": true, "kinetic_energy": "H 91%", "motion": "turns OH groups"}, {"frequency_cm-1": 968, "symmetry": "B2u (∥ b)", "relative_intensity": 22, "raman_active": false, "kinetic_energy": "H 91%", "motion": "turns OH groups"}, {"frequency_cm-1": 970, "symmetry": "B2g", "relative_intensity": null, "raman_active": true, "kinetic_energy": "H 77%, O 21%", "motion": "turns OH groups"}, {"frequency_cm-1": 973, "symmetry": "Au", "relative_intensity": null, "raman_active": false, "kinetic_energy": "H 90%", "motion": "turns OH groups"}, {"frequency_cm-1": 996, "symmetry": "Ag", "relative_intensity": null, "raman_active": true, "kinetic_energy": "O 96%", "motion": "stretches S–O symmetrically"}, {"frequency_cm-1": 998, "symmetry": "B2g", "relative_intensity": null, "raman_active": true, "kinetic_energy": "O 85%", "motion": "stretches S–O symmetrically"}, {"frequency_cm-1": 998, "symmetry": "B1u (∥ c)", "relative_intensity": 0, "raman_active": false, "kinetic_energy": "O 92%", "motion": "stretches S–O symmetrically"}, {"frequency_cm-1": 999, "symmetry": "B3u (∥ a)", "relative_intensity": 0, "raman_active": false, "kinetic_energy": "O 94%", "motion": "stretches S–O symmetrically"}, {"frequency_cm-1": 1077, "symmetry": "B2g", "relative_intensity": null, "raman_active": true, "kinetic_energy": "O 56%, S 40%", "motion": "stretches S–O antisymmetrically"}, {"frequency_cm-1": 1077, "symmetry": "Ag", "relative_intensity": null, "raman_active": true, "kinetic_energy": "O 56%, S 40%", "motion": "stretches S–O antisymmetrically"}, {"frequency_cm-1": 1094, "symmetry": "B2u (∥ b)", "relative_intensity": 100, "raman_active": false, "kinetic_energy": "O 57%, S 42%", "motion": "stretches S–O antisymmetrically"}, {"frequency_cm-1": 1096, "symmetry": "B1u (∥ c)", "relative_intensity": 41, "raman_active": false, "kinetic_energy": "O 50%, S 39%", "motion": "stretches S–O antisymmetrically"}, {"frequency_cm-1": 1110, "symmetry": "Au", "relative_intensity": null, "raman_active": false, "kinetic_energy": "O 51%, S 39%", "motion": "stretches S–O antisymmetrically"}, {"frequency_cm-1": 1114, "symmetry": "B3u (∥ a)", "relative_intensity": 69, "raman_active": false, "kinetic_energy": "O 55%, S 43%", "motion": "stretches S–O antisymmetrically"}, {"frequency_cm-1": 1127, "symmetry": "B1g", "relative_intensity": null, "raman_active": true, "kinetic_energy": "O 55%, S 42%", "motion": "stretches S–O antisymmetrically"}, {"frequency_cm-1": 1131, "symmetry": "B3g", "relative_intensity": null, "raman_active": true, "kinetic_energy": "O 51%, S 40%", "motion": "stretches S–O antisymmetrically"}, {"frequency_cm-1": 1139, "symmetry": "Ag", "relative_intensity": null, "raman_active": true, "kinetic_energy": "O 55%, S 45%", "motion": "stretches S–O antisymmetrically"}, {"frequency_cm-1": 1155, "symmetry": "B2g", "relative_intensity": null, "raman_active": true, "kinetic_energy": "O 53%, S 43%", "motion": "stretches S–O antisymmetrically"}, {"frequency_cm-1": 1159, "symmetry": "B1u (∥ c)", "relative_intensity": 19, "raman_active": false, "kinetic_energy": "O 53%, S 44%", "motion": "stretches S–O antisymmetrically"}, {"frequency_cm-1": 1162, "symmetry": "B3u (∥ a)", "relative_intensity": 17, "raman_active": false, "kinetic_energy": "O 54%, S 45%", "motion": "stretches S–O antisymmetrically"}, {"frequency_cm-1": 3556, "symmetry": "B1u (∥ c)", "relative_intensity": 41, "raman_active": false, "kinetic_energy": "H 94%", "motion": "stretches O–H"}, {"frequency_cm-1": 3557, "symmetry": "Ag", "relative_intensity": null, "raman_active": true, "kinetic_energy": "H 94%", "motion": "stretches O–H"}, {"frequency_cm-1": 3560, "symmetry": "B3u (∥ a)", "relative_intensity": 78, "raman_active": false, "kinetic_energy": "H 94%", "motion": "stretches O–H"}, {"frequency_cm-1": 3561, "symmetry": "B2g", "relative_intensity": null, "raman_active": true, "kinetic_energy": "H 94%", "motion": "stretches O–H"}, {"frequency_cm-1": 3608, "symmetry": "Au", "relative_intensity": null, "raman_active": false, "kinetic_energy": "H 94%", "motion": "stretches O–H"}, {"frequency_cm-1": 3608, "symmetry": "B2u (∥ b)", "relative_intensity": 93, "raman_active": false, "kinetic_energy": "H 94%", "motion": "stretches O–H"}, {"frequency_cm-1": 3609, "symmetry": "B3g", "relative_intensity": null, "raman_active": true, "kinetic_energy": "H 94%", "motion": "stretches O–H"}, {"frequency_cm-1": 3610, "symmetry": "B1g", "relative_intensity": null, "raman_active": true, "kinetic_energy": "H 94%", "motion": "stretches O–H"}, {"frequency_cm-1": 3635, "symmetry": "B1u (∥ c)", "relative_intensity": 38, "raman_active": false, "kinetic_energy": "H 94%", "motion": "stretches O–H"}, {"frequency_cm-1": 3638, "symmetry": "Ag", "relative_intensity": null, "raman_active": true, "kinetic_energy": "H 94%", "motion": "stretches O–H"}, {"frequency_cm-1": 3640, "symmetry": "B3u (∥ a)", "relative_intensity": 4, "raman_active": false, "kinetic_energy": "H 94%", "motion": "stretches O–H"}, {"frequency_cm-1": 3641, "symmetry": "B2g", "relative_intensity": null, "raman_active": true, "kinetic_energy": "H 94%", "motion": "stretches O–H"}]}, "ground_state": {"method": "r²SCAN+U", "program": "our DFT code", "energy_above_hull_meV_per_atom": 0, "magnetic_order_without_4f_moments": "antiferromagnetic"}, "notes_on_the_results": {"notes": ["The second strongest line, at 3608 cm⁻¹, is 93% as strong as the strongest, so a small error could make them change places.", "The Born charges, as means over directions and each element's atoms, are 3.82 for Tb, 2.02 for Ni, 0.52 for H, 3.80 for S and −1.60 for O. A line's dipole needn't follow from the mean Born charges, since their principal values run from 0.29 to 1.05 for H and from −2.85 to −0.88 for O."]}, "run_times": {"this_property": ["Our DFT code, r²SCAN+U finite-difference Γ-point phonons with their ground state (52 atoms, 24 k-points, spin-polarised): 98 min on 16 vCPUs (AMD EPYC).", "Our DFT code, r²SCAN+U single point with Berry-phase polarisation, 46 runs (52 atoms, 48 k-points, spin-polarised): 38 s to 2.1 min each on 16 vCPUs, summing to 69 min.", "Our DFT code, HSE06 single point (52 atoms, 8 k-points, spin-polarised): 8.5 min on 16 vCPUs (AMD EPYC).", "Our DFT code, HSE06 DFPT permittivity and Born charges with their ground state (52 atoms, 8 k-points, spin-polarised): 26 min on 32 vCPUs (AMD EPYC).", "Together these used 61 vCPU-hours."]}}